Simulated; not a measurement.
{"formula": "LaIr2Ga2", "space_group": "I4/mmm", "property": "surface energy and work function", "of": {"face": "(0 0 1)", "termination": "half a plane of La, with Ga at 1.32 Å beneath it as cut"}, "method": {"name": "r²SCAN on a slab", "program": "dft", "known_error": "In our r²SCAN tests, work functions were 0.2 eV too low on average and up to 0.7 (37 faces of 16 crystals), and five elements' mean surface energies within 21% of measurement; compounds' are untested."}, "notes": ["The surface stress is rough: in our test on one face of a metal, it went from 0.8 to 1.9 N/m with the mesh and the thickness.", "The cut leaves half of one plane on each side, and a face that ends in a whole plane can have very different values.", "The cut breaks 21.6 La–Ga (3.32 Å), 21.6 La–Ir (3.33 Å) and 5.4 Ga–Ga (2.63 Å) bonds per nm², for the two new faces together.", "The slab is bare and stoichiometric. A learned potential (PET-OMat) chose its cut and starting positions, from which r²SCAN relaxed it. A reconstruction may have been missed, and no other thickness was tried.", "The values leave out spin–orbit coupling."], "structure": {"cell": {"a": 4.305, "c": 10.161}, "sites": [["La", "2a", 0, 0, 0], ["Ir", "4d", 0, 0.5, 0.25], ["Ga", "4e", 0, 0, 0.3704]], "relaxed_in": "r²SCAN", "starting_structure": "a calculated one from the Alexandria database", "slab": {"atoms": 30, "thickness_A": 15.2, "surface_cell": {"a": 6.09, "b": 6.09, "gamma": 90.0}}}, "values": {"surface_energy_J_per_m2": 1.26, "work_function_eV": 2.54, "tensile_surface_stress_averaged_over_directions_N_per_m": 0.5, "outer_atoms_move_out_from_slab_middle_A": {"La": -0.48}}, "ground_state": {"method": "r²SCAN", "program": "dft", "energy_above_hull_meV_per_atom": 0, "magnetic_order": "none"}, "notes_on_the_results": {"notes": ["Another cut of this face gives 1.34 J/m², as the mean of its two sides."]}, "run_times": {"this_property": ["The learned potential PET-OMat, first guess at the structure, which DFT may not use (5 atoms): 16 s on 4 vCPUs (Intel Xeon).", "The learned potential PET-OMat, screening and relaxations of candidate slabs, 3 runs (at most 112 atoms): from 33 s (1 face) to 3.1 min (12 faces) on 16 vCPUs, summing to 4.3 min.", "r²SCAN relaxation in a fixed cell, 5 runs (cell with vacuum): from 21 s (20 atoms, 81 k-points, 6 steps) to 66 s (30 atoms, 45 k-points, 6 steps) on 16 vCPUs, summing to 3.4 min.", "r²SCAN single point, 4 runs: from 34 s (5 atoms, 13×13×13 k-mesh) to 2.7 min (5 atoms, 2,275 k-points) on 4 vCPUs (Intel Xeon), summing to 7.2 min.", "r²SCAN single point, 6 runs: from 24 s (10 atoms, 1,053 k-points) to 99 s (10 atoms, 1,190 k-points) on 16 vCPUs, summing to 6.0 min.", "Together these used 4.1 vCPU-hours.", "These runs were for 5 cuts of its faces together."]}}